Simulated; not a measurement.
{"formula": "MgCo5MnO12", "space_group": "P1", "property": "effective masses", "method": {"name": "r²SCAN+U+rVV10 without spin–orbit coupling or phonons, as the bare bands' conductivity masses, averaged over each edge's carriers at 300 K", "program": "The DFT code and BoltzTraP2 26.3.1"}, "notes": ["A carrier's mass is the harmonic mean over directions.", "The distance to the next band is the least at one k-point, among the states within 0.1 eV of the edge.", "A density-of-states mass is that of one band with both spins which would hold as many carriers.", "The moments are held in their order, which a real crystal may have lost at 300 K. Another order, even of nearly the same energy, can halve or double a heavy mass.", "Values are capped at 50 mₑ. A heavier mass is only rough, and the interpolation's noise can make it far too light.", "The calculated cell is nearly 3 copies of a smaller one. That folds the bands, so the next band can be the same one, brought from another wavevector.", "These masses can depend strongly on the U, and with the same U two codes differed by a quarter in one of our tests. Real carriers in such a crystal may hop as small polarons, which are left out.", "The remaining notes are on the crystal's structure and ground state.", "In our tests on oxides, the gap in r²SCAN with a U missed measured ones by 0.5 eV on average, and was about as often too wide as too narrow.", "r²SCAN+U+rVV10 can choose the wrong magnetic order, or give one to a crystal that really has none."], "caution": "Some of these results are doubtful; see the notes after them.", "values": {"electron_mass_mₑ": 5.6, "electron_masses_by_direction_mₑ": {"at 20° from the normal to the bc plane": 3.7, "at 20° from b": 3.9, "normal to the ab plane": "over 50"}, "electron_mass_within_layers_mₑ": 3.8, "electron_density_of_states_mass_mₑ": 6.9, "effective_density_of_conduction_states_at_300_K_per_cm3": 4.6e+20, "distance_to_the_next_conduction_band_of_its_spin_eV": 0.05, "distance_to_the_conduction_bottom_of_the_other_spin_eV": 0.02, "hole_mass_mₑ": 3.5, "hole_masses_by_direction_mₑ": {"at 16° from b": 2.1, "at 14° from a": 2.7, "normal to the ab plane": "over 50"}, "hole_mass_within_layers_mₑ": 2.4, "hole_density_of_states_mass_mₑ": 3.1, "effective_density_of_valence_states_at_300_K_per_cm3": 1.4e+20, "distance_to_the_next_valence_band_of_its_spin_eV": 0.08, "distance_to_the_valence_top_of_the_other_spin_eV": 0.11}, "structure": {"cell": {"a": 4.843, "b": 4.846, "c": 9.36, "alpha": 80.11, "beta": 85.14, "gamma": 60.02}, "sites": [["Mg", "1a", 0.0104, -0.008, -0.0014], ["Co", "1a", 0.0078, 0.5695, 0.261], ["Co", "1a", 0.0089, 0.0859, 0.7169], ["Co", "1a", 0.342, 0.9056, 0.2578], ["Co", "1a", 0.6727, 0.2396, 0.261], ["Co", "1a", 0.6756, 0.7461, 0.7362], ["Mn", "1a", 0.3423, 0.4138, 0.7335], ["O", "1a", 0.0031, 0.2687, 0.1498], ["O", "1a", 0.0106, 0.7285, 0.8408], ["O", "1a", 0.0086, 0.455, 0.6289], ["O", "1a", 0.0055, 0.8721, 0.3587], ["O", "1a", 0.3301, 0.6146, 0.1498], ["O", "1a", 0.3409, 0.2084, 0.3581], ["O", "1a", 0.3243, 0.0458, 0.8409], ["O", "1a", 0.3484, 0.7755, 0.6286], ["O", "1a", 0.6773, 0.5359, 0.3581], ["O", "1a", 0.6688, 0.1153, 0.6289], ["O", "1a", 0.6865, 0.9417, 0.1495], ["O", "1a", 0.6931, 0.3595, 0.8408]], "relaxed_in": "r²SCAN+U+rVV10 (U = 2.3 eV on Co and 1.7 eV on Mn)", "starting_structure": "a calculated one from the Materials Project"}, "ground_state": {"method": "r²SCAN+U+rVV10", "program": "dft", "energy_above_hull_meV_per_atom": 130, "magnetic_order": "ferrimagnetic", "kind_of_order_is_decided_in_this_method": false}, "notes_on_the_results": {"notes": ["Electrons: 3.73 mₑ at 20° from the normal to the bc plane, 3.88 at 20° from b and 76 normal to the ab plane, with a harmonic mean of 5.56. Within the layers the mass runs from 3.73 mₑ at 20° from the normal to the bc plane to 3.88 at 20° from b, with a harmonic mean of 3.80. Their density-of-states mass, that of one band with both spins which would hold as many carriers as all their valleys do, is 6.94 mₑ. At the edge's own wavevector, the next band of its spin lies 0.12 eV higher. Among the states within 0.1 eV of the edge, that vertical distance falls to about 0.05 eV. The other spin's edge lies about 0.02 eV higher.", "Holes: 2.14 mₑ at 16° from b, 2.70 at 14° from a and 65 normal to the ab plane, with a harmonic mean of 3.51. Within the layers the mass runs from 2.14 mₑ at 16° from b to 2.70 at 14° from a, with a harmonic mean of 2.39. Their density-of-states mass, that of one band with both spins which would hold as many carriers as all their valleys do, is 3.14 mₑ. At the edge's own wavevector, the next band of its spin lies 0.28 eV lower. Among the states within 0.1 eV of the edge, that vertical distance falls to about 0.08 eV. The other spin's edge lies about 0.11 eV lower.", "The gap of these bands, 1.40 eV, is well under HSE06's, 2.44, but HSE06 can overstate the gaps of such compounds, so either may be the nearer.", "The remaining notes are on the crystal's structure and ground state.", "The magnetic order is undecided, since the lowest states are too close to rank with confidence."], "on_the_method": {"known_error": "We have no test on magnets or on bands as narrow as its electrons' and holes', whose masses depend strongly on the functional and the U, and whose real carriers often hop as small polarons."}}, "run_times": {"this_property": ["r²SCAN+U+rVV10 single point with band energies, 6 runs (19 atoms, 224 k-points, spin-polarised): from 40 s (bands at 20 k-points) to 4.0 min (bands at 320 k-points) on 16 vCPUs, summing to 11 min.", "BoltzTraP2, band interpolation and Boltzmann transport (19 atoms, 12 bands, 442 irreducible k-points): 14 s on 4 vCPUs (AMD EPYC).", "Together these used 2.9 vCPU-hours."]}}